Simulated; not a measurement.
{"formula": "Y2BeO4", "space_group": "Pnma", "property": "refractive index and optical absorption", "method": {"name": "r²SCAN by independent particles, moved to HSE06's gap, without excitons, local fields, phonons or spin–orbit coupling", "program": "dft", "known_error": "In our tests on 54 crystals with direct gaps over 1.2 eV, it missed the refractive index measured below the gap by 3% on average, while Abbe numbers were about a quarter too high, and absorption near the edge was often only half the measured."}, "notes": ["The remaining notes are on the crystal's structure and ground state.", "The gap in r²SCAN is typically 20 to 30% too narrow, by our tests."], "structure": {"cell": {"a": 10.402, "b": 3.535, "c": 9.884}, "sites": [["Y", "4c", 0.0902, 0.25, 0.1769], ["Y", "4c", 0.1165, 0.25, 0.5887], ["Be", "4c", 0.1951, 0.25, 0.8741], ["O", "4c", 0.0142, 0.25, 0.3853], ["O", "4c", 0.0467, 0.25, 0.8511], ["O", "4c", 0.2502, 0.25, 0.0176], ["O", "4c", 0.279, 0.25, 0.7446]], "relaxed_in": "r²SCAN", "starting_structure": "a measured one from the Crystallography Open Database"}, "values": {"refractive_index_at_long_wavelengths": 1.83, "electronic_permittivity": 3.35, "refractive_index_at_589_nm": 1.85, "refractive_index_at_589_nm_by_polarisation": {"along a": 1.85, "along b": 1.87, "along c": 1.84}, "birefringence_at_long_wavelengths": 0.032, "birefringence_at_589_nm": 0.033, "abbe_number": 50, "onset_of_direct_absorption_at_1_per_μm_eV": 6.03, "onset_above_band_gap_eV": 0.26, "onset_of_direct_absorption_at_10_per_μm_eV": 7.1, "direct_absorption_at_589_nm_per_μm": 0, "efficiency_of_an_ideal_solar_cell_0.5_μm_thick_by_direct_absorption_percent": 0.0}, "ground_state": {"method": "r²SCAN", "program": "dft", "energy_above_hull_meV_per_atom": 29, "magnetic_order": "none"}, "notes_on_the_results": {"notes": ["Every transition is moved up by 1.03 eV, which makes the least direct gap 5.76 eV, as in HSE06. That is also its band gap.", "The transition across r²SCAN's least direct gap, at Γ, is forbidden or nearly so: its Kane energy 2|p|²/m is under 0.01 eV. The first transition at that point whose mean Kane energy is 1 eV or more lies 0.14 eV higher.", "Some polarisation reaches 1 per μm at 5.96 eV, and at 6.29 eV all of them do, a spread of 0.34 eV. By axis, it is first reached at 5.97 eV along a, 6.29 eV along b and 5.96 eV along c.", "Up to 13 eV, the mean ε₂, smoothed, has peaks of 4.4 at 9.0 eV and 5.8 at 11.3 eV.", "The onsets share the error of HSE06's gap. In our tests on crystals other than halides to which it gave 4 to 6 eV, HSE06 missed 14 measured band gaps by 0.4 eV on average, nearly always too narrow, and 28 edges of absorption by as much, either way."]}, "run_times": {"this_property": ["HSE06 single point with band energies (28 atoms, 24 k-points, bands at 4 k-points): 39 s on 16 vCPUs (AMD EPYC).", "r²SCAN single point with independent-particle optics, 2 runs (28 atoms, 60 k-points): 34 s (1 k-point for the optics, 92 empty bands) and 10 min (120 empty bands) on 4 vCPUs (AMD EPYC).", "Together these used 54 vCPU-minutes."]}}